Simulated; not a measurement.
{"formula": "K2Na2Gd4Nb2O13", "space_group": "C2/c", "property": "orbital make-up of the electronic states", "method": {"name": "r²SCAN, with Löwdin's projections of the states", "program": "our DFT code", "known_error": "In our tests on 61 crystals, our DFT code and VASP agreed within 0.05 eV on a centre and 1 point on a share nine times in ten, but another choice of orbitals often changes a share by 10 to 60% of itself, and typically moves a centre by 0.1 eV, or by 0.3 for an early metal's d and 0.7 for a metal's p."}, "notes": ["Our DFT code projects the states on free atoms' orbitals, made orthogonal by Löwdin's method, and our own script averages over energy, so counts and shares are approximate.", "A shell's centre is the mean energy of the middle 80% of its filled states, over all its element's atoms, and its marks are the means around their 10% and 90% points. Its count includes its share of the bonds, so a formally empty shell has one too.", "What a shell has below the lowest energy that is counted, as in the 2s bands of N, O and F, is left out, so its count can be short.", "r²SCAN puts Gd's filled 4f states about 3 eV too high, and its empty ones too low.", "Energies are from the valence-band top, and states are counted down to −12 eV, or −17 for K 3p. A shell may have gaps between its marks, so its centre is a mean and needn't be a level. Weight in a distant band can pull a mark far out, and the centre too.", "The shares of the highest filled and the lowest empty state are means over any states that are degenerate with them. Those within 0.3 eV can differ, since a flatter band nearby can outweigh that state.", "The rest of the states lies in shells that aren't named, such as most elements' outer s, or in no orbital, as between the atoms. Most metals' empty p shells aren't projected on, so their neighbours' counts and shares take in part of that weight.", "The d shell of Gd is wide enough to take in part of the neighbours' states, so its weight in the filled states can be too high.", "These states are calculated without spin–orbit coupling, which would split Gd 4f.", "The remaining notes are on the crystal's structure and ground state.", "In a wide-gap oxide of Ti, V, Nb, Ta, Mo or W, the gap in r²SCAN is typically 0 to 15% below the measured edge of absorption, by our tests.", "r²SCAN can choose the wrong magnetic order, or give one to a crystal that really has none."], "caution": "The crystal's structure or ground state is in some doubt; see the notes after the results.", "structure": {"cell": {"a": 24.022, "b": 5.632, "c": 11.151, "beta": 116.38}, "sites": [["K", "8f", 0.2492, 0.0543, 0.1329], ["Na", "8f", 0.1587, 0.4612, 0.5225], ["Gd", "8f", 0.0623, 0.4632, 0.6717], ["Gd", "8f", 0.0626, 0.0463, 0.9496], ["Nb", "8f", 0.1506, 0.0348, 0.2824], ["O", "4e", 0, 0.7424, 0.25], ["O", "8f", 0.0009, 0.2513, 0.4764], ["O", "8f", 0.0999, 0.2311, 0.3396], ["O", "8f", 0.1298, 0.1905, 0.6373], ["O", "8f", 0.1314, 0.2754, 0.1395], ["O", "8f", 0.1345, 0.2265, 0.877], ["O", "8f", 0.2353, 0.0653, 0.376]], "relaxed_in": "r²SCAN", "starting_structure": "a measured one from the Crystallography Open Database"}, "values": {"filled_shells": {"K 3p": {"electrons_per_atom": 6.0, "centre_eV": -12.54, "lower_mark_eV": -12.6, "upper_mark_eV": -12.4}, "Gd 5d": {"electrons_per_atom": 1.2, "centre_eV": -2.25, "lower_mark_eV": -3.7, "upper_mark_eV": -0.8}, "Gd 4f": {"electrons_per_atom": 7.1, "centre_eV": -2.1, "lower_mark_eV": -2.4, "upper_mark_eV": -1.4}, "Nb 4d": {"electrons_per_atom": 2.6, "centre_eV": -3.51, "lower_mark_eV": -3.9, "upper_mark_eV": -2.6}, "O 2p": {"electrons_per_atom": 4.9, "centre_eV": -1.89, "lower_mark_eV": -3.6, "upper_mark_eV": -0.5}}, "shares_within_0.3_eV_of_the_valence_band_top_percent": {"O 2p": 84, "Gd 4f": 10, "Gd 5d": 3, "the rest": 3}, "shares_within_0.3_eV_of_the_conduction_band_bottom_percent": {"Nb 4d": 63, "O 2p": 19, "Gd 4f": 7, "Gd 5d": 5, "the rest": 6}, "shares_of_the_highest_filled_state_percent": {"O 2p": 84, "Gd 4f": 11, "Gd 5d": 3, "the rest": 2}, "shares_of_the_lowest_empty_state_percent": {"Nb 4d": 63, "O 2p": 17, "Gd 4f": 7, "Gd 5d": 6, "the rest": 8}}, "ground_state": {"method": "r²SCAN", "program": "our DFT code", "energy_above_hull_meV_per_atom": 0, "magnetic_order": "antiferromagnetic", "kind_of_order_is_decided_in_this_method": false}, "notes_on_the_results": {"notes": ["The highest energy at which K 3p holds most of the states is −12.39 eV, and the next band begins 8.30 eV above that.", "The remaining notes are on the crystal's structure and ground state.", "The magnetic order is undecided, since the lowest states are too close to rank with confidence."]}, "run_times": {"this_property": ["Our DFT code, r²SCAN single point with density of states (46 atoms, 75 k-points, 600-point k-mesh for the density of states, spin-polarised): 26 min on 16 vCPUs (AMD EPYC)."]}}